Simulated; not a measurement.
{"formula": "Cs4RbCd3F12", "space_group": "Im-3m", "property": "relaxed structure and formation energy", "method": {"name": "r²SCAN", "program": "dft", "known_error": "On oxides and halides in our tests, it missed measured formation enthalpies by 0.07 eV per atom and volumes by 1% on average. Its competing phases and elements may have used any of our builds. Put on one zero, their energies agreed within 0.13 meV per atom in nine of ten, but about one magnetic run in fifty ended in another state."}, "notes": ["A learned potential took the relaxation's first steps, and DFT finished it. No distortion of lower symmetry was looked for, except any that an order of spins or orbitals brings, so the crystal may be unstable against one.", "The hull is built from a list of measured and predicted phases of these elements, in the same method. Most of those were relaxed by a learned potential and then loosely by DFT, which in a few left the potential's cell as it was.", "The states at the Fermi level are averaged over about 0.1 eV.", "A label such as F1 counts that element's sites, in the structure's order.", "The formation energy is relative to bcc Cs, bcc Rb, hcp Cd and F₂ molecules.", "Our list of phases has no other structure of this formula, so none was compared.", "Without a U, r²SCAN can turn an insulating oxide or halide with moments into a metal.", "r²SCAN can give a metal moments that are too large, or that the real one lacks, and can choose the wrong order."], "caution": "Some of these results are doubtful; see the notes after them.", "values": {"formation_energy_eV_per_atom": -2.626, "energy_above_hull_meV_per_atom": 19, "cohesive_energy_eV_per_atom": 3.49, "band_gap_eV": 0.0, "states_at_fermi_level_per_eV_per_atom": 0.23, "unenhanced_sommerfeld_coefficient_mJ_per_K2_per_mol_of_atoms": 0.55, "density_g_per_cm3": 5.03, "volume_Å3_per_atom": 19.53, "magnetic_order": "ferromagnetic", "kind_of_order_is_decided_in_this_method": false, "net_moment_μB_per_formula_unit": 1.0, "dimensions_of_bonding": 3, "is_polar": false, "nearest_neighbours_Å": {"Cd–F": 2.06, "Rb–F": 2.54, "Cs–F": 3.26}, "neighbours": {"Cs": "12 F at 3.26 Å [CsF₁₂ cuboctahedron]", "Rb": "6 F at 2.54 Å [RbF₆ octahedron]", "Cd": "6 F (2 at 2.06 and 4 at 2.30 Å) [CdF₆ octahedron, uneven bonds]", "F1": "2 Cd at 2.30 Å (180° apart) and 4 Cs at 3.26 Å", "F2": "1 Cd at 2.06 Å, 1 Rb at 2.54 Å and 4 Cs at 3.26 Å"}, "shortest_distances_of_other_pairs_Å": {"Cs–Rb": 3.99, "Cs–Cd": 3.99}, "lowest_mixture_of_other_formulas": [{"formula": "Cs4Cd3F10", "space_group": "I4/mmm", "share_of_atoms": 0.85, "formation_energy_eV_per_atom": -2.752, "structure_is_from": "Alexandria"}, {"formula": "RbF2", "space_group": "I4/mmm", "share_of_atoms": 0.15, "formation_energy_eV_per_atom": -2.038, "structure_is_from": "Alexandria"}], "energy_above_that_mixture_meV_per_atom": 19}, "structure": {"cell": {"a": 9.209}, "sites": [["Cs", "8c", 0.25, 0.25, 0.25], ["Rb", "2a", 0, 0, 0], ["Cd", "6b", 0, 0.5, 0.5], ["F", "12d", 0.25, 0, 0.5], ["F", "12e", 0.2762, 0, 0]], "relaxed_in": "r²SCAN", "before_relaxation": {"source": "a calculated one from the Alexandria database", "space_group": "Im-3m", "cell": {"a": 9.385}, "sites": [["Cs", "8c", 0.25, 0.25, 0.25], ["Rb", "2a", 0, 0, 0], ["Cd", "6b", 0, 0.5, 0.5], ["F", "12d", 0.25, 0, 0.5], ["F", "12e", 0.2758, 0, 0]]}}, "notes_on_the_results": {"notes": ["A rougher run with slight opposed spins ended close enough in energy to parallel spins that those may not be the lowest, so the kind of order isn't decided.", "Through its 6 F, Cd shares corners with 4 Cd (Cd–F–Cd 180°). That count leaves out Cs and Rb.", "Its Fermi level lies about 0.2 eV below a gap of about 4.9 eV, with 1 hole between them for every 20 atoms. A functional without exact exchange, or a high symmetry, can spread out a carrier that the real crystal traps."]}, "run_times": {"relaxation_and_ground_state": ["The learned potential PET-MAD, first guess at the structure, which DFT may not use (20 atoms): 8 s on 4 vCPUs (AMD EPYC).", "r²SCAN single point, 6 runs (20 atoms): from 14 s (3×3×3 k-mesh, spin-polarised) to 29 s (5×5×5 k-mesh, spin-polarised, light settings) on 4 vCPUs (Intel Xeon), summing to 2.0 min.", "r²SCAN single point, 4 runs (spin-polarised): from 15 s (20 atoms, 7×7×7 k-mesh) to 42 s (20 atoms, 5×5×5 k-mesh, light settings) on 16 vCPUs (Intel Xeon), summing to 96 s.", "r²SCAN relaxation (20 atoms, 5×5×5 k-mesh, spin-polarised, 5 steps): 27 s on 16 vCPUs (Intel Xeon).", "r²SCAN single point with band energies, 3 runs (20 atoms, 7×7×7 k-mesh, spin-polarised): from 10 s (bands at 7 k-points) to 30 s (bands at 39 k-points) on 16 vCPUs (Intel Xeon), summing to 53 s.", "Together these used 55 vCPU-minutes."]}}